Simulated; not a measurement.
{"formula": "NaAg2", "space_group": "Fd-3m", "property": "Seebeck coefficient against doping and temperature", "of": {"carriers": "electrons"}, "method": {"name": "Boltzmann equation at a constant relaxation time, on HSE06's bands with spin–orbit coupling, as our own script fitted them to its levels and r²SCAN's", "program": "The DFT code and BoltzTraP2 26.3.1", "known_error": "In our tests on five undoped semimetals at 300 K, it had the wrong sign in two, and missed the measured coefficients by 8 to 79 μV/K, while it gave another, Fe₂VAl, a false gap of about 1 eV. In later tests with the DFT code on ScAs and WSi₂, whose bands overlap by over 1 eV, it had the right signs, and missed their small coefficients by up to 7 μV/K. Our only test on a doped crystal whose bands overlap by over 0.1 eV in r²SCAN was Cu₃SbSe₄, which is really a semiconductor, and there it missed measured coefficients by up to 370 μV/K."}, "notes": ["Each mass is that of one parabolic band with as many electrons and the same conductivity or Seebeck coefficient. Those are of the electrons alone, and count the undoped crystal's own among them. The Seebeck mass is null where no such band was found.", "While one sign of carrier conducts, the coefficient depends on how the relaxation time changes with energy, and not on its length. The second set of values has scattering in proportion to the density of states, which in doped crystals missed measurements by more, nearly always falling short, and sometimes had the wrong sign. Among undoped semimetals it had the measured sign in CoSi, NbP, NbAs, TaAs and ScAs, but on r²SCAN's bands not in Fe₂VAl.", "Doping only moves the Fermi level in the static crystal's bands, which is crude at 10²¹ per cm³. Phonon drag and polarons are left out, and whether the crystal can be so doped or so heated isn't calculated."], "caution": "Some of these results are doubtful; see the notes after them.", "values": {"seebeck_coefficient_microvolt_per_K": null}, "structure": {"origin_choice": 2, "cell": {"a": 7.916}, "sites": [["Na", "8a", 0.125, 0.125, 0.125], ["Ag", "16d", 0.5, 0.5, 0.5]], "relaxed_in": "r²SCAN", "starting_structure": "a measured one from the Crystallography Open Database"}, "ground_state": {"method": "r²SCAN", "program": "dft", "energy_above_hull_meV_per_atom": 0, "magnetic_order": "none"}, "notes_on_the_results": {"notes": ["The interpolation misses further points by about 17 meV, which is more than our check allows. So the figures are only a guide, and aren't counted as this crystal's values.", "The bands are r²SCAN's, corrected by a fit to HSE06's own levels at 51 k-points. Near the edges the fit misses a point that is left out of it by about 6 meV, on average.", "The bands have an overlap of 2.79 eV, against an overlap of 2.46 eV in r²SCAN with spin–orbit coupling. A narrow gap or an overlap can change much with the method, and these results with it. HSE06 was made self-consistent on a thin k-mesh, which can widen a narrow gap by about 0.05 eV.", "Within 0.3 eV of their bottom, the conduction bands have minima at W (6 valleys). Valleys with a barrier of under 15 meV between them count as one.", "BoltzTraP2 interpolated the bands from 611 k-points that symmetry leaves distinct, and misses further points in and around the overlap by about 17 meV.", "If the real crystal has a gap, even HSE06 may leave it too narrow or closed, since the structure was relaxed without one, which can move the bonds that set it.", "The undoped crystal's own electrons and holes change the coefficient by 10 μV/K or more up to 10²¹ per cm³ at 300 K, up to 10²¹ at 600 K and up to 10²¹ at 900 K, and the second set's often at heavier doping and lower temperature too. Those values, of which some even have their sign reversed, hang on the overlap, and on giving electrons and holes the same relaxation time.", "The undoped values hang on the overlap, and the coefficient above all on the assumption that electrons and holes have the same relaxation time. At 300 K the two sets disagree even in its sign, so the bands alone don't settle it.", "The highest power factor is sought among the dopings of 10¹⁷ to 10²¹ per cm³ that give the coefficient the carriers' own sign, and leave the Fermi level within 0.5 eV of the overlap. At 300 K it is still rising at one of those limits. At 600 and 900 K there is no such doping. At 300 K its coefficient is under 100 μV/K in size, so the carriers' own conduction of heat would leave a poor thermoelectric.", "The remaining notes are on the crystal's structure and ground state.", "Learned potentials relaxed some other structures of this formula and put them higher, and DFT didn't calculate them, so one may still be lower."]}, "run_times": {"this_property": ["r²SCAN+SOC single point with band energies, 7 runs (6 atoms, 432 k-points): from 9 s (bands at 20 k-points) to 17 s (bands at 127 k-points) on 16 vCPUs (AMD EPYC), summing to 97 s.", "r²SCAN+SOC single point with band energies, 2 runs (6 atoms, 432 k-points): 14 s (bands at 4 k-points) and 14 s (bands at 13 k-points) on 4 vCPUs (Intel Xeon).", "Gaussian-process model of a hybrid's correction to the bands, 3 runs: 2 s each on 4 vCPUs (Intel Xeon), summing to 6 s.", "HSE06+SOC single point with band energies, 2 runs (6 atoms, 3×3×3 k-mesh, light settings): 55 s (bands at 27 k-points) and 56 s (bands at 20 k-points) on 16 vCPUs (AMD EPYC).", "BoltzTraP2, band interpolation and Boltzmann transport (6 atoms, 6 bands, 611 irreducible k-points): 17 s on 4 vCPUs (Intel Xeon).", "BoltzTraP2, band interpolation and search for valleys (6 atoms, 6 bands, 611 irreducible k-points): 16 s on 4 vCPUs (Intel Xeon).", "Together these used 60 vCPU-minutes."]}}